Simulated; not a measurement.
{"material": "amorphous Zr₀.₆Nb₀.₄O₂.₂ on GaN", "family": "amorphous insulators on GaN and silicon carbide", "design": {"channel": "GaN", "host": "Zr", "guest": "Nb", "share": 0.4, "nitrogen": 0}, "what": "one cell of amorphous Zr₀.₆Nb₀.₄O₂.₂", "formula": "Nb12Zr18O66", "method": "Quenched from the melt with the learned potential PET-MAD, which also gave the vibrations, and relaxed with its cell in r²SCAN (our DFT code). The gap with vibrations is from one snapshot, so its difference from the gap at rest is noisy. A gap is at Γ. It passes over one filled level for every 20 anions, and up to as many empty ones that are spread over fewer than ten atoms. The optical permittivity is from r²SCAN in VASP.", "check_against_measurements": {"summary": "Barriers for holes were compared with 18 photoemission values from three groups, mostly of simple oxides on GaN. A change of insulator within one group's values was 0.63 eV off, against 1.03 eV for predicting no change, but among the metal oxides alone it was hardly better than predicting no change. Barriers for electrons failed the same check (1.6 eV off, no better than no change), and oxynitrides, the interface's own dipole and the other properties are unchecked.", "properties": {"barrier for holes": {"bar": "missed, with an error in a change of 0.63 eV, where 0.5 was allowed and predicting no change gives 1.03", "least_change_taken_as_resolved": "0.65 eV"}}, "failed": {"barrier for electrons": "an error in a change of 1.63 eV, against a bar of 0.50 and 1.60 for predicting no change"}}, "known_limit": "Against 12 measured cases on GaN and SiC, ten of this method's conduction edges were within about 0.8 eV, as often high as low. MgO's was about 3 eV too low, and that of an oxide of Al and Ti 1.5 eV too high. So a change in the barrier for electrons between insulators was no better than predicting none.", "caveats": ["By our own rule, a cell is partly crystallised if its cations' strongest Bragg peak is over half a perfect crystal's. Glassy ones have 0.15 to 0.4 of it, and some lie between.", "The hybrid's gaps of these glasses can miss those of real films by about 2 eV either way. Silica's is 9.9 eV against a measured 8.9 (Afanas'ev and Stesmans, 2000), and MgO's barriers on GaN are 2.3 eV for holes and 0.1 for electrons, against a measured 1.2 and 2.8 (Supardan and colleagues, 2019)."], "quench_ps": 13.8, "partly_crystallised": false, "density_g_cm3": 4.964, "optical_permittivity_zz": 4.704, "gap_ev": {"r2scan": 3.706, "hse06": 4.772, "dielectric_dependent_pbe0": 5.194, "dielectric_dependent_pbe0_with_vibrations": 4.858}, "cations": {"Nb": {"anions_around": 6.0, "median_bond_angstrom": 1.992}, "Zr": {"anions_around": 6.611, "median_bond_angstrom": 2.131}}, "largest_force_left_ev_angstrom": 0.059, "structure_from_learned_potential": {"lattice_angstrom": [[10.824, 0.0, 0.0], [0.0, 10.824, 0.0], [0.0, 0.0, 10.824]], "sites_fractional": [["O", 0.4003, 0.9794, 0.9025], ["Zr", 0.6888, 0.8882, 0.6269], ["O", 0.2452, 0.6159, 0.1294], ["O", 0.7405, 0.472, 0.9583], ["Zr", 0.9354, 0.8743, 0.1813], ["Zr", 0.1846, 0.4144, 0.152], ["O", 0.3822, 0.9291, 0.5845], ["O", 0.3183, 0.7088, 0.633], ["O", 0.7953, 0.4758, 0.2297], ["O", 0.232, 0.1671, 0.3411], ["Nb", 0.1715, 0.1145, 0.1815], ["O", 0.0295, 0.3126, 0.8907], ["Zr", 0.7416, 0.6296, 0.8647], ["O", 0.024, 0.516, 0.0997], ["O", 0.504, 0.5377, 0.1624], ["Nb", 0.8501, 0.3031, 0.6099], ["Nb", 0.9376, 0.5565, 0.2643], ["O", 0.7551, 0.1263, 0.2774], ["Zr", 0.9696, 0.7822, 0.4927], ["O", 0.0827, 0.4756, 0.3236], ["O", 0.3908, 0.7899, 0.0847], ["Nb", 0.1625, 0.6657, 0.7035], ["O", 0.4954, 0.4347, 0.9263], ["O", 0.7519, 0.4216, 0.5139], ["O", 0.7344, 0.1741, 0.5201], ["O", 0.5575, 0.2825, 0.3467], ["O", 0.4157, 0.4831, 0.4984], ["O", 0.2851, 0.9737, 0.154], ["O", 0.535, 0.0612, 0.2533], ["O", 0.591, 0.9552, 0.0479], ["Nb", 0.685, 0.1028, 0.1222], ["O", 0.9469, 0.0438, 0.8383], ["O", 0.096, 0.8142, 0.0824], ["O", 0.1967, 0.743, 0.8742], ["O", 0.7878, 0.2104, 0.0113], ["O", 0.4714, 0.1588, 0.5674], ["O", 0.1658, 0.3392, 0.534], ["O", 0.8572, 0.6983, 0.1699], ["O", 0.2752, 0.4558, 0.9784], ["Zr", 0.8663, 0.0602, 0.4227], ["Nb", 0.3746, 0.2979, 0.9387], ["Nb", 0.7156, 0.5907, 0.5296], ["O", 0.8649, 0.8818, 0.3561], ["O", 0.0954, 0.6367, 0.5362], ["O", 0.6837, 0.5611, 0.6993], ["Zr", 0.673, 0.6262, 0.1818], ["O", 0.2345, 0.502, 0.672], ["Zr", 0.1097, 0.3685, 0.7345], ["Zr", 0.3788, 0.0779, 0.7248], ["O", 0.0712, 0.5542, 0.8138], ["O", 0.069, 0.2577, 0.1418], ["O", 0.6209, 0.6881, 0.0067], ["O", 0.6221, 0.5824, 0.3725], ["O", 0.6071, 0.7945, 0.2429], ["O", 0.2202, 0.1094, 0.6087], ["Zr", 0.6579, 0.3164, 0.9112], ["Nb", 0.4856, 0.9035, 0.201], ["O", 0.5541, 0.9706, 0.7417], ["O", 0.3004, 0.245, 0.0907], ["O", 0.8994, 0.7041, 0.9151], ["Nb", 0.5414, 0.8613, 0.8929], ["O", 0.493, 0.2104, 0.8348], ["O", 0.7596, 0.2824, 0.7527], ["O", 0.062, 0.7543, 0.3139], ["O", 0.9565, 0.2267, 0.4355], ["O", 0.6262, 0.967, 0.4677], ["Nb", 0.4089, 0.7859, 0.5089], ["O", 0.3044, 0.4222, 0.2943], ["O", 0.9518, 0.4329, 0.6482], ["O", 0.4464, 0.7234, 0.8604], ["O", 0.0557, 0.8166, 0.6654], ["O", 0.2069, 0.9854, 0.7926], ["O", 0.5727, 0.7394, 0.5534], ["Zr", 0.4106, 0.5995, 0.0094], ["O", 0.8734, 0.6192, 0.4198], ["Zr", 0.0493, 0.0098, 0.6931], ["O", 0.2667, 0.2527, 0.8103], ["Zr", 0.2329, 0.7667, 0.2377], ["O", 0.6907, 0.811, 0.809], ["O", 0.8089, 0.7361, 0.5926], ["O", 0.8313, 0.9907, 0.0871], ["O", 0.3802, 0.8693, 0.3398], ["Zr", 0.4852, 0.4455, 0.3388], ["Zr", 0.2336, 0.9138, 0.9619], ["Zr", 0.9672, 0.1673, 0.9691], ["Nb", 0.5796, 0.1381, 0.4426], ["O", 0.8546, 0.9673, 0.5964], ["Nb", 0.1284, 0.1791, 0.4805], ["O", 0.0061, 0.2033, 0.6582], ["O", 0.0359, 0.0282, 0.2466], ["O", 0.1215, 0.0592, 0.0115], ["O", 0.5717, 0.2259, 0.0611], ["Zr", 0.233, 0.5058, 0.469], ["O", 0.0476, 0.0046, 0.4872], ["Zr", 0.0573, 0.6496, 0.9759], ["O", 0.2997, 0.6725, 0.3874]]}, "structure_after_r2scan": {"lattice_angstrom": [[10.968, 0.013, 0.112], [0.013, 10.71, -0.143], [0.112, -0.143, 10.86]], "sites_fractional": [["O", 0.3921, 0.9894, 0.9041], ["Zr", 0.678, 0.8864, 0.6301], ["O", 0.2745, 0.6238, 0.1417], ["O", 0.7365, 0.497, 0.9778], ["Zr", 0.9373, 0.8785, 0.1882], ["Zr", 0.1944, 0.4119, 0.1464], ["O", 0.3726, 0.9176, 0.5591], ["O", 0.3026, 0.7159, 0.6517], ["O", 0.8158, 0.4779, 0.2142], ["O", 0.2306, 0.1622, 0.35], ["Nb", 0.1861, 0.1097, 0.1873], ["O", 0.0469, 0.2984, 0.896], ["Zr", 0.7313, 0.6368, 0.8467], ["O", 0.0465, 0.5198, 0.0948], ["O", 0.5159, 0.5387, 0.1547], ["Nb", 0.8463, 0.3068, 0.6162], ["Nb", 0.9513, 0.5648, 0.256], ["O", 0.7442, 0.1335, 0.2926], ["Zr", 0.972, 0.7781, 0.4903], ["O", 0.0849, 0.4752, 0.3175], ["O", 0.4153, 0.8068, 0.0645], ["Nb", 0.1517, 0.6587, 0.7053], ["O", 0.5015, 0.4394, 0.9208], ["O", 0.7676, 0.4298, 0.5134], ["O", 0.715, 0.1932, 0.5326], ["O", 0.5454, 0.2993, 0.373], ["O", 0.4066, 0.5472, 0.4751], ["O", 0.2832, 0.9572, 0.1719], ["O", 0.5305, 0.0513, 0.2711], ["O", 0.5982, 0.9722, 0.0474], ["Nb", 0.6919, 0.1141, 0.132], ["O", 0.9549, 0.0378, 0.8554], ["O", 0.0981, 0.8126, 0.0858], ["O", 0.1756, 0.7433, 0.875], ["O", 0.7947, 0.2132, 0.011], ["O", 0.4582, 0.1488, 0.569], ["O", 0.1526, 0.3314, 0.5235], ["O", 0.8774, 0.6959, 0.1347], ["O", 0.2868, 0.4552, 0.9806], ["Zr", 0.8396, 0.0527, 0.4443], ["Nb", 0.379, 0.2953, 0.9294], ["Nb", 0.7167, 0.5958, 0.5146], ["O", 0.8619, 0.8814, 0.3577], ["O", 0.0766, 0.6211, 0.5421], ["O", 0.6732, 0.57, 0.686], ["Zr", 0.6907, 0.611, 0.1514], ["O", 0.2281, 0.4955, 0.6573], ["Zr", 0.108, 0.3597, 0.7343], ["Zr", 0.3609, 0.0533, 0.7102], ["O", 0.0873, 0.5395, 0.8275], ["O", 0.081, 0.2554, 0.1507], ["O", 0.6133, 0.6938, 0.9933], ["O", 0.6354, 0.5774, 0.3564], ["O", 0.6445, 0.7931, 0.2195], ["O", 0.2013, 0.0973, 0.6059], ["Zr", 0.6646, 0.3258, 0.9291], ["Nb", 0.5104, 0.8898, 0.2], ["O", 0.5303, 0.956, 0.7347], ["O", 0.3086, 0.2401, 0.0836], ["O", 0.8962, 0.6965, 0.8729], ["Nb", 0.5285, 0.8642, 0.8981], ["O", 0.5178, 0.2109, 0.8705], ["O", 0.7572, 0.3013, 0.7633], ["O", 0.0498, 0.7427, 0.3044], ["O", 0.9402, 0.2162, 0.448], ["O", 0.6508, 0.9781, 0.4706], ["Nb", 0.3967, 0.7575, 0.5061], ["O", 0.3062, 0.4204, 0.2944], ["O", 0.9519, 0.4322, 0.6635], ["O", 0.4381, 0.7249, 0.853], ["O", 0.046, 0.811, 0.6643], ["O", 0.2026, 0.9704, 0.7871], ["O", 0.5687, 0.7386, 0.5418], ["Zr", 0.42, 0.6017, 0.0046], ["O", 0.8718, 0.6242, 0.4068], ["Zr", 0.0382, 0.0036, 0.699], ["O", 0.2862, 0.2452, 0.7943], ["Zr", 0.2311, 0.7727, 0.2399], ["O", 0.6841, 0.8218, 0.8138], ["O", 0.8055, 0.7425, 0.5846], ["O", 0.8485, 0.0078, 0.1002], ["O", 0.4132, 0.8114, 0.3229], ["Zr", 0.4843, 0.4619, 0.328], ["Zr", 0.2335, 0.9074, 0.9595], ["Zr", 0.9755, 0.1632, 0.9869], ["Nb", 0.5715, 0.1444, 0.4449], ["O", 0.836, 0.9841, 0.6232], ["Nb", 0.1112, 0.1668, 0.4801], ["O", 0.9992, 0.2, 0.6631], ["O", 0.0522, 0.0228, 0.2499], ["O", 0.135, 0.0564, 0.016], ["O", 0.5956, 0.2523, 0.0998], ["Zr", 0.2171, 0.5044, 0.4627], ["O", 0.0257, 0.9896, 0.4928], ["Zr", 0.0339, 0.6573, 0.9731], ["O", 0.2481, 0.6989, 0.4105]]}, "run_times": ["r²SCAN and HSE06 on the channel's crystal in our DFT code (4 atoms): 11 s on 16 vCPUs (Intel Xeon).", "melt, quench and vibrations of the glass with PET-MAD, 6 runs (96 atoms): 1,374 to 2,342 s each on 4 vCPUs (AMD EPYC).", "r²SCAN relaxation of the glass in our DFT code, 6 runs (96 atoms): 196 to 757 s each on 16 vCPUs (Intel Xeon).", "levels of the glass in our DFT code, once with HSE06 and twice with dielectric-dependent PBE0, 6 runs (96 atoms): 239 to 352 s each on 16 vCPUs (AMD EPYC, Intel Xeon).", "melt and quench of the insulator on the channel with PET-MAD, 10 runs (289 atoms): 1,185 to 1,449 s each on 16 vCPUs (AMD EPYC).", "r²SCAN relaxation of the stack in our DFT code, 10 runs (379 atoms): 401 to 1,022 s each on 16 vCPUs (Intel Xeon)."]}